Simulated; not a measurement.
{"formula": "La2MnCo2", "space_group": "Immm", "property": "orbital make-up of the electronic states", "method": {"name": "r²SCAN, with Löwdin's projections of the states", "program": "our DFT code", "known_error": "In our tests on 61 crystals, our DFT code and VASP agreed within 0.05 eV on a centre and 1 point on a share nine times in ten, but another choice of orbitals often changes a share by 10 to 60% of itself, and typically moves a centre by 0.1 eV, or by 0.3 for an early metal's d and 0.7 for a metal's p."}, "notes": ["Our DFT code projects the states on free atoms' orbitals, made orthogonal by Löwdin's method, and our own script averages over energy, so counts and shares are approximate.", "A shell's centre is the mean energy of the middle 80% of its filled states, over all its element's atoms, and its marks are the means around their 10% and 90% points. Its count includes its share of the bonds, so a formally empty shell has one too.", "Energies are from the Fermi level, and states are counted down to −12 eV, or −17 for La 5d. A shell may have gaps between its marks, so its centre is a mean and needn't be a level. Weight in a distant band can pull a mark far out, and the centre too.", "Densities of states are of both spins, and are converged to about 5%, except beside narrow peaks and in dips. Those at the Fermi level are averaged over about 0.1 eV, so beside a steep edge they take in its tail.", "The rest of the states lies in shells that aren't named, such as most elements' outer s, or in no orbital, as between the atoms. Most metals' empty p shells aren't projected on, so their neighbours' counts and shares take in part of that weight.", "The d shell of La is wide enough to take in part of the neighbours' states, so its weight in the filled states and at the Fermi level can be too high.", "The f shell of La is empty in the free atom, so its count is mixed in from other states, and its weight in the filled states and at the Fermi level depends much on the projection.", "The remaining notes are on the crystal's structure and ground state.", "r²SCAN puts the magnetic metals Cr, Fe and Co too low in energy beside many of their compounds, so one that has been made can seem unstable, most of all where that element is among its competing phases.", "r²SCAN can give a metal moments that are too large, or that the real one lacks, and can choose the wrong order."], "caution": "The crystal's structure or ground state is in some doubt; see the notes after the results.", "values": {"filled_shells": {"La 5d": {"electrons_per_atom": 2.5, "centre_eV": -1.89, "lower_mark_eV": -3.8, "upper_mark_eV": -0.4}, "La 4f": {"electrons_per_atom": 0.2, "centre_eV": -1.25, "lower_mark_eV": -2.8, "upper_mark_eV": -0.2}, "Mn 3d": {"electrons_per_atom": 5.6, "centre_eV": -2.58, "lower_mark_eV": -3.5, "upper_mark_eV": -0.9}, "Co 3d": {"electrons_per_atom": 7.9, "centre_eV": -1.53, "lower_mark_eV": -2.8, "upper_mark_eV": -0.5}}, "states_at_the_fermi_level_per_eV_per_atom": 0.8, "mean_states_per_eV_per_atom_in_ranges_from_the_fermi_level": {"−1.5 to 0 eV": 1.57, "−0.3 to 0 eV": 0.99, "0 to 0.3 eV": 0.81, "0 to 1.5 eV": 0.99}, "shares_at_the_fermi_level_percent": {"La 5d": 37, "Co 3d": 34, "Mn 3d": 9, "La 4f": 4, "the rest": 16}, "states_at_the_fermi_level_per_eV_per_atom_of_its_element": {"La 5d": 0.74, "La 4f": 0.079, "Mn 3d": 0.38, "Co 3d": 0.68}}, "structure": {"cell": {"a": 4.047, "b": 5.846, "c": 8.732}, "sites": [["La", "4i", 0, 0, 0.2987], ["Mn", "2b", 0, 0.5, 0.5], ["Co", "4g", 0, 0.2521, 0]], "relaxed_in": "r²SCAN", "starting_structure": "a calculated one from the Alexandria database"}, "ground_state": {"method": "r²SCAN", "program": "our DFT code", "energy_above_hull_meV_per_atom": 185, "magnetic_order": "antiferromagnetic"}, "notes_on_the_results": {"notes": ["Within 1.5 eV of the Fermi level the density of states, per eV and atom and averaged over about 0.1 eV, is highest (2.19) at −1.05 eV. It stays above half of that from −2.43 to −0.43 eV, which reaches beyond those 1.5 eV. Within 1.5 eV of the Fermi level it is lowest (0.73) at +0.35 eV.", "The remaining notes are on the crystal's structure and ground state.", "In its magnetic order, a distortion strains the crystal by up to 2.4% and shifts atoms by up to 0.01 Å, which is averaged out in the structure that is given."]}, "run_times": {"this_property": ["Our DFT code, r²SCAN single point with density of states (10 atoms, 10×10×10 k-mesh, 18×18×18 k-mesh for the density of states, spin-polarised): 10 min on 16 vCPUs (Intel Xeon)."]}}